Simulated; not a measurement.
{"film": "amorphous InGaZnO₄ (cooled at 270 K/ps)", "defect": "an oxygen vacancy", "method": "Plane-wave PAW DFT in VASP 6.6.1, with the potentials In_d, Ga_d_GW, Zn, O and H, at 450 eV, in a periodic amorphous cell of about 72 metal atoms, made self-consistent at the one k-point (¼, ¼, ¼). Each run begins with a rough one in PBEsol, which in a charged cell gives a BRMIX warning, as it starts from neutral atoms. Every run is a single point at a structure that r²SCAN relaxed in our DFT code, in a cell that a learned potential had quenched. A defect's structure is a minimum from a search about one site. It needn't be the lowest there, nor its charge the stable one. The cell has one defect for about 100 O, and a uniform background cancels any charge. Its O are matched to the perfect film's by the least movement, which also names any vacant site, and a distance from the defect is from the nearest of that site and its H. r²SCAN and LAK are meta-GGAs, and HSE06 is a screened hybrid. A hyperfine coupling, as ESR or ENDOR sees it, is between the cell's one unpaired electron and a nucleus, with the atoms at rest, scalar relativity and no spin–orbit coupling. It has an isotropic (Fermi contact) part and a dipolar one, and its principal values include both. The core's polarisation is included for O, and left out for the metals. The nuclear g-factors are 5.586 for ¹H, −0.758 for ¹⁷O, 1.231 for ¹¹⁵In, 1.344 for ⁶⁹Ga and 0.350 for ⁶⁷Zn, from PySCF's table. An atom's spin is that within its own sphere, so the atoms' spins add up to less than one, and H's small sphere holds only about 37% of a neutral H atom's. The spread is the share of the atoms over which the spin lies, by the participation ratio of their spins' sizes. The pattern's standard deviation is that in field of all the ESR lines together, resolved splittings included, from the couplings of all the cell's In, Ga and H, taken as those isotopes, over all directions, at a g of 2 and in a much greater field. It isn't one line's width, and where one nucleus gives most of it, ESR may see separate lines. In, Ga and Zn count as bonded to O within 2.65, 2.35 and 2.5 Å, and to H within 2.45, 2.2 and 2.25, and H to O within 1.3.", "film's_making": "The film is modelled by 8 cubic, periodic and stoichiometric cells of 168 atoms, with no surface and no hydrogen of their own. A learned potential cooled each from a melt, at 270 K/ps from 1,900 to 700 K, at no pressure. r²SCAN relaxed the cells to zero pressure, though a cube keeps a shear stress of about 1 GPa, and aged them: it put a vacancy (neutral, and +2) or a proton at each O, or a hydride beside each metal atom, relaxed, undid that and relaxed again, and kept any form that was over 0.04 eV lower with no O–O or metal–metal bond. A wider search can still find lower ones. A sputtered or ALD film isn't made so, and its structure may differ.", "known_errors": "Such a form is almost never the stable one, and many sites have none. Of about 2,100, 99% lay over the mean of the two neighbouring charges in HSE06, and a neutral H atom by 1.7 to 3.2 eV. In eight small radicals in r²SCAN, each element's largest principal values were on average within 3% of those of PySCF with all electrons. In another, whose spin lies in a p orbital of O, r²SCAN's isotropic part there was 50% too large, and HSE06's 4%. At a Zn with spin in its d shell, the core's term that is left out can exceed the isotropic coupling. In six defects' cells in r²SCAN, four k-points moved the largest isotropic coupling by at most 3%, though in three the gap closed, so a larger cell, which wasn't tried, might not hold the electron so. LAK's and HSE06's values are at r²SCAN's structure, and would differ at their own. No second code has repeated a film.", "lab_check": "Against the largest principal values at ten nuclei, of interstitial Zn in ZnSe, H in CaF₂, muonium in MgO and the radicals ZnH, GaO and InO, HSE06's median miss was 5%, with eight within 30%, which passes our bars of 15% and three quarters. r²SCAN's was 5%, and LAK's 6%. But the only Ga and In among them, in GaO and InO, were 46 and 68% too small in HSE06, 30 and 44% in r²SCAN, and 10 and 12% in LAK. We found no measured coupling of a vacancy, or in a film.", "series": "Hyperfine couplings: oxygen vacancies in amorphous InGaZnO₄ (cooled at 270 K/ps)", "cell": {"name": "cell 3, site 121", "atoms_with_no_defect": "In24 Ga24 Zn24 O96", "side_Å": 13.01, "film's_density_g/cm³": 5.75}, "charge": "+1", "metals_about_the_vacant_site_in_the_perfect_film": "In2Zn2", "atoms_within_4_Å_of_the_defect_or_described_below,_by_their_numbers_in_this_cell,_xyz_in_Å": "the vacant site: 0.00 0.00 0.00; Zn 55: -0.63 0.06 1.82; In 2: -0.15 -1.81 -1.16; In 14: 2.23 0.36 0.04; Zn 60: -2.35 0.79 -0.55; O 129: -1.93 -0.79 -1.56; O 86: 1.86 -1.06 -1.66; O 109: -2.24 1.12 1.41; O 142: 1.74 2.23 0.62; O 163: 2.37 -1.24 1.31; O 79: 0.78 0.85 2.91; Zn 52: 0.20 3.16 -0.24; O 136: -1.55 2.53 -1.23; O 137: 0.10 -3.49 -0.02; O 82: -1.57 -1.31 2.89; O 125: -0.07 1.17 -3.50; Ga 40: 1.25 2.66 2.56; O 158: 3.16 1.46 -1.83; In 4: 1.93 0.49 -3.42; Zn 49: 2.30 -0.51 3.18; Ga 28: -0.61 2.76 -2.80; In 13: 4.07 -2.43 1.65", "about_this_form": ["The perfect film here is a lower form of the cell, to which the search for this defect led."], "electrons": "one more than O²⁻, OH⁻, H⁻ and H₂ need", "energy_over_the_mean_of_the_two_neighbouring_charges'_forms_in_HSE06_in_dft,_which_is_positive_if_this_form_is_never_the_stable_one_eV": 0.4, "spin's_spread": {"r²SCAN": 0.089, "LAK": 0.086, "HSE06": 0.078}, "atom_with_the_most_spin_in_its_sphere": {"r²SCAN": "In 2", "LAK": "In 2", "HSE06": "In 2"}, "nuclei,_which_are_any_H_and_the_atoms_with_the_most_spin_or_contact_density": [{"nucleus": "¹¹⁵In of atom 2", "neighbours": "O at 2.04, 2.09, 2.12 and 2.20 Å; nearest metal Ga at 3.26 Å", "from_the_defect_Å": 2.16, "in_the_perfect_film": "O at 2.06, 2.10, 2.11, 2.15 and 2.24 Å; nearest metal Ga at 3.26 Å", "moved_from_there_Å": 0.08, "spin_in_s,_p_and_d": {"r²SCAN": "0.051 0.028 0.007", "LAK": "0.050 0.029 0.006", "HSE06": "0.059 0.030 0.008"}, "isotropic_coupling_MHz": {"r²SCAN": 1565, "LAK": 1428, "HSE06": 1656}, "principal_values_MHz": {"r²SCAN": [1528, 1531, 1635], "LAK": [1388, 1391, 1505], "HSE06": [1616, 1619, 1733]}}, {"nucleus": "⁶⁷Zn of atom 55", "neighbours": "O at 1.95, 1.97 and 1.98 Å; nearest metal Zn at 2.69 Å", "from_the_defect_Å": 1.92, "in_the_perfect_film": "O at 1.92, 1.99, 2.00 and 2.03 Å; nearest metal Zn at 2.70 Å", "moved_from_there_Å": 0.03, "spin_in_s,_p_and_d": {"r²SCAN": "0.032 0.032 0.006", "LAK": "0.031 0.033 0.007", "HSE06": "0.032 0.032 0.005"}, "isotropic_coupling_MHz": {"r²SCAN": 146, "LAK": 137, "HSE06": 141}, "principal_values_MHz": {"r²SCAN": [139, 140, 158], "LAK": [129, 131, 151], "HSE06": [134, 135, 154]}}, {"nucleus": "¹⁷O of atom 129", "neighbours_(and_how_many_O_each_metal_has)": "Ga at 1.85 Å (4 O), Zn at 1.92 Å (4 O), In at 2.09 Å (4 O)", "from_the_defect_Å": 2.61, "in_the_perfect_film": "Ga at 1.81 Å (4 O), Zn at 1.94 Å (5 O), In at 2.10 Å (5 O)", "moved_from_there_Å": 0.14, "spin_in_s,_p_and_d": {"r²SCAN": "0.009 0.038 0.000", "LAK": "0.009 0.043 0.000", "HSE06": "0.010 0.036 0.000"}, "isotropic_coupling_MHz": {"r²SCAN": -85, "LAK": -86, "HSE06": -90}, "principal_values_MHz": {"r²SCAN": [-78, -78, -100], "LAK": [-78, -79, -100], "HSE06": [-82, -83, -105]}}, {"nucleus": "¹⁷O of atom 86", "neighbours_(and_how_many_O_each_metal_has)": "Ga at 1.92 Å (4 O), In at 2.20 Å (4 O), In at 2.24 Å (5 O), In at 2.35 Å (6 O)", "from_the_defect_Å": 2.7, "in_the_perfect_film": "Ga at 1.88 Å (4 O), In at 2.24 Å (5 O), In at 2.28 Å (6 O), In at 2.29 Å (6 O)", "moved_from_there_Å": 0.09, "spin_in_s,_p_and_d": {"r²SCAN": "0.009 0.035 0.000", "LAK": "0.009 0.039 0.000", "HSE06": "0.011 0.034 0.000"}, "isotropic_coupling_MHz": {"r²SCAN": -87, "LAK": -84, "HSE06": -96}, "principal_values_MHz": {"r²SCAN": [-79, -80, -101], "LAK": [-77, -77, -98], "HSE06": [-87, -88, -111]}}, {"nucleus": "¹¹⁵In of atom 14", "neighbours": "O at 2.02, 2.04, 2.24, 2.26 and 2.37 Å; nearest metal Ga at 2.91 Å", "from_the_defect_Å": 2.26, "in_the_perfect_film": "O at 2.06, 2.06, 2.13, 2.29, 2.38 and 2.39 Å; nearest metal Ga at 2.98 Å", "moved_from_there_Å": 0.13, "spin_in_s,_p_and_d": {"r²SCAN": "0.010 0.009 0.007", "LAK": "0.007 0.008 0.007", "HSE06": "0.012 0.010 0.007"}, "isotropic_coupling_MHz": {"r²SCAN": 288, "LAK": 214, "HSE06": 320}, "principal_values_MHz": {"r²SCAN": [271, 274, 320], "LAK": [196, 199, 248], "HSE06": [301, 303, 356]}}, {"nucleus": "¹¹⁵In of atom 13", "neighbours": "O at 2.02, 2.11, 2.16, 2.20 and 2.26 Å; nearest metal Zn at 3.03 Å", "from_the_defect_Å": 5.02, "in_the_perfect_film": "O at 2.02, 2.07, 2.16, 2.21 and 2.27 Å; nearest metal Zn at 3.03 Å", "moved_from_there_Å": 0.02, "spin_in_s,_p_and_d": {"r²SCAN": "0.004 0.002 0.000", "LAK": "0.004 0.002 0.000", "HSE06": "0.004 0.002 0.000"}, "isotropic_coupling_MHz": {"r²SCAN": 115, "LAK": 98, "HSE06": 108}, "principal_values_MHz": {"r²SCAN": [112, 112, 120], "LAK": [95, 95, 103], "HSE06": [105, 105, 113]}}], "ESR_pattern's_standard_deviation_mT": {"whole": {"r²SCAN": 164.1, "LAK": 148.8, "HSE06": 173.7}, "without_the_nucleus_that_adds_most": {"r²SCAN": 33.3, "LAK": 25.4, "HSE06": 35.7}}, "run_times": ["r²SCAN single point with spin, and hyperfine couplings, in VASP (167 atoms): 2,075 s on 16 vCPUs (AMD EPYC).", "LAK single point with spin, and hyperfine couplings, in VASP (167 atoms): 2,474 s on 16 vCPUs (AMD EPYC).", "HSE06 single point with spin, and hyperfine couplings, in VASP (167 atoms): 3,669 s on 32 vCPUs (AMD EPYC)."]}